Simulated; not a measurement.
{"formula": "Rh2SnGe", "space_group": "Pmmn", "property": "Mössbauer parameters", "of": {"nucleus": "119Sn"}, "method": {"name": "r²SCAN", "program": "dft", "known_error": "In our tests its isomer shifts missed 27 measured ones by 0.12 mm/s on average, and its splittings were typically a quarter off, and too large for tin(II)."}, "notes": ["The parameters are for atoms at rest. Velocities are for the γ ray of 23.87 keV. The splitting has the sign of eQVzz, for the excited level's tabulated quadrupole moment Q of −132 mb (Stone, IAEA, INDC(NDS)-0833, 2021).", "The isomer shift is against CaSnO₃ or SnO₂, from the density at the nucleus by a straight line that is fitted to the measured shifts of 27 sites. How well it ranks similar crystals hasn't been tested.", "Spin–orbit coupling is left out, which can move the gradients at and beside Sn. In our tests it moved some heavy elements' by next to nothing, and Bi's in Bi₂Se₃ by over half.", "Where the asymmetry is near 1, the signs and Vzz's axis say little."], "structure": {"origin_choice": 2, "cell": {"a": 3.756, "b": 5.708, "c": 6.406}, "sites": [["Rh", "4e", 0.25, 0.5007, 0.2063], ["Sn", "2a", 0.25, 0.25, 0.5724], ["Ge", "2b", 0.25, 0.75, 0.8929]], "relaxed_in": "r²SCAN", "starting_structure": "a calculated one from the Open Quantum Materials Database"}, "values": {"sites": {"Sn": {"isomer_shift_mm_per_s": 1.78, "quadrupole_splitting_mm_per_s": 0.94, "Vzz_1e21_V_per_m2": -9.94, "asymmetry": 0.97, "Vzz_axis": "along c"}}}, "ground_state": {"method": "r²SCAN", "program": "dft", "energy_above_hull_meV_per_atom": 10, "magnetic_order": "none"}, "notes_on_the_results": {"notes": ["By Löwdin's projections, Sn's valence shell holds 1.41 s and 2.48 p electrons, of which the p orbital along the axis of Vzz holds 0.89 electrons, and the two across it 0.80 each on average. These counts move charge from anions to cations, so they compare only between sites with like neighbours, and to about 0.03 electron. In our tests an imbalance of under 0.2 electron followed the gradient poorly. In a few test crystals an s electron was worth about +3.6 mm/s of shift, and a p electron −0.4.", "The remaining notes are on the crystal's structure and ground state.", "The crystal's relaxation began in space group P2_1/m with 8 atoms in the primitive cell, and ended within 0.03 Å of the higher symmetry of space group Pmmn.", "The crystal lies 10 meV per atom above another structure of this formula, one from Alexandria in space group P2_1/c."]}, "run_times": {"this_property": ["r²SCAN single point with electric field gradients, 2 runs (8 atoms): 12 s (1,344 k-points) and 23 s (2,700 k-points) on 16 vCPUs (AMD EPYC).", "r²SCAN single point (8 atoms, 648 k-points): 35 s on 4 vCPUs (AMD EPYC).", "Together these used 12 vCPU-minutes."]}}